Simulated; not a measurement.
{"formula": "Y(SH)3", "space_group": "P6_3/m", "property": "spin–orbit splittings at the band edges", "method": {"name": "r²SCAN with spin–orbit coupling", "program": "dft", "known_error": "In our tests on 11 semiconductors with no atom heavier than tellurium, r²SCAN's split-off energies were typically 5% under the measured ones (in Carrier and Wei, arXiv:cond-mat/0403409), while its gaps are usually too narrow, and its spin splittings have had only one test against measurement (Sakano et al., arXiv:1205.3005)."}, "notes": ["The bands, and so the gap, were made self-consistent with spin–orbit coupling, with no atom moved.", "The crystal has an inversion, which with time reversal keeps every level twofold, so no band's spins are split.", "The remaining notes are on the crystal's structure and ground state.", "The gap in r²SCAN is typically 20 to 30% too narrow, by our tests."], "values": {"r²SCAN_gap_without_the_coupling_eV": 2.6, "r²SCAN_gap_with_the_coupling_eV": 2.6, "valence_top_at": "Γ", "conduction_bottom_at": "Γ", "valence_spin_splitting_meV": 0, "valence_spin_splitting_coefficient_α_eV_Å": 0, "conduction_spin_splitting_meV": 0, "conduction_spin_splitting_coefficient_α_eV_Å": 0}, "structure": {"cell": {"a": 7.868, "c": 4.146}, "sites": [["Y", "2c", "1/3", "2/3", 0.25], ["H", "6h", 0.2534, 0.1172, 0.25], ["S", "6h", 0.407, 0.0872, 0.25]], "relaxed_in": "r²SCAN", "starting_structure": "a calculated one, made by putting other elements into a structure from the Materials Project or the Crystallography Open Database and relaxing it with the learned potential PET-OMat"}, "ground_state": {"method": "r²SCAN", "program": "dft", "energy_above_hull_meV_per_atom": 17, "magnetic_order": "none"}, "notes_on_the_results": {"notes": ["Without the coupling, neither edge is a threefold level that lies clear of the other bands, so no split-off energy is given."]}, "run_times": {"this_property": ["r²SCAN+SOC single point with band energies (14 atoms, 54 k-points, with a search for the band edges over many further k-points): 6 s on 16 vCPUs (Intel Xeon)."]}}